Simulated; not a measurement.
{"series": "Guests put into the same voids of amorphous TiB₂, in which only the guest changes", "guest": "Cu", "host": "amorphous TiB₂", "what": "One extra Cu atom, put in turn into each cell's roomiest void and the roomiest that lies 4.5 Å or more from that, and the lowest way that was found out of the place in which it comes to rest. That can be the site of a host atom, which it has pushed away. These are single hops, often uphill or with neighbours moving too, and not a path across the film.", "method": "Plane-wave PAW DFT in our DFT code, in neutral cells at the host's own lattice, with a Gaussian smearing of 0.1 eV and no vibrational terms. r²SCAN relaxed the atoms to about 0.025 eV/Å, and ran climbing-image elastic bands to 0.06, at the one k-point (¼, ¼, ¼) and without the program's default test that a top has only one unstable direction. Its energies are single points with a search for lower electronic states, on a shifted 2×2×2 mesh, with a smooth cutoff centred on 510 eV, and are extrapolated to no smearing. PBEsol and RPBE have the same structures, scaled to the host's volume in that functional, with no relaxation or search of their own, so a very low barrier can come out negative. They start from r²SCAN's state, or for a foreign guest from V to Ni afresh, with a moment on it.", "search": "The learned potential PET-MAD-S 1.6 let the guest fall, up to six times, to any lower state that it found within 2 Å or behind a barrier under 0.3 eV. It then pulled it in up to 16 directions until it rested in a well 2 Å or more away, and relaxed up to six of those paths. r²SCAN ran up to four of the lowest. From r²SCAN's start, the learned potential PET-MAD then made bands to up to 32 points around the guest, and r²SCAN ran up to three of the lowest. Where r²SCAN met a lower start, both searches proposed again from there, for up to six rounds in all. r²SCAN's lowest band from the last start that moves the guest 1.8 Å or more is given, with any that ends in a well preferred.", "definitions": "The solution energy is the cell's with the guest, less the host's and that of an atom of the guest's element. Where the host relaxed to a lower state once the guest was taken out, that state is the reference (host_settled_by_eV). The barrier is the path's top over its start, and the top over the element is the sum of those two. Any settling of the glass along the path counts in its top and end. An element's reference is its crystal, relaxed in each functional: face-centred cubic Cu. A rate is (kT/h) exp(−barrier/kT), with that prefactor assumed, for a guest that is already at the start. It ignores the hop back, and so is no rate of diffusion. Neighbours lie within 0.45 Å of the sum of the two covalent radii. Charges and volumes are Bader's, and are null where the program warned of unstable basins at or beside the guest, and for Be, whose charges proved erratic. Moments are Hirshfeld's, and in a host that is otherwise no magnet a small one on the cell alone may be an artefact. atoms_near lists those within 3.6 Å of the guest, by their x, y and z from it in Å. band is at the one k-point, and gives each image's distance of the guest from its start in Å, and its energy in eV. Of the other bands, an unfinished one was usually stopped as too high, so its top is no saddle, and one to no well ends under 0.05 eV below its top. band's_warnings are the program's own codes. estimated_change_at_a_relaxed_volume_eV comes from the pressures and the bulk modulus, and isn't included in any value.", "lab_check": "This missed its check. It rests on three loose measurements of Cu's activation energy, with a mark of 25% on average. The last probably includes the energy of solution, and our mean top over the element is 58% under it. We found no value that we could use for amorphous Ta–N, Ta–Si–N, Ti–Si–N, W–N or a carbide. In 32 scored cases in metallic glasses the same barrier was on average 53% off, and too low in all. So these single hops' barriers and rates shouldn't be taken for those of long-range diffusion. No solution energy was checked.", "known_errors": "Sites differ, so in nitrides and carbides a case's mean solution energy has a standard error of about 0.24 eV (34% of its typical size), and its mean barrier one of 0.23 eV (18%). In other hosts those are 0.16 eV (26%) and 0.18 eV (16%). A missed path leaves a barrier too high, and a missed site leaves a solution energy too high and usually its barrier too low. A settling of the glass that no run exposed counts as binding, and leaves a solution energy too low. The later rounds of the search lowered the first round's top by over 0.1 eV in 161 of 791 voids. In 5% of hops the motion across the top is chiefly the host's, so the barrier of the guest's own step may differ. In 15 cases, a search twice as hard from another seed moved 90 solution energies by a mean of 0.24 eV (31% of their mean size): 22 down and 14 up by over 0.1 eV, and at worst by 2.0. It moved 88 barriers by a mean of 0.29 eV (22% of their mean size): 22 down and 24 up by over 0.1 eV, and at worst by 2.5. It moved those 15 cases' mean barriers by a mean of 0.16 eV (12% of their mean size). Going from the one k-point to the mesh moved 1309 barriers of voids and vacancies by a mean of 0.05 eV (5% of their mean size), and a 3×3×3 mesh then moved 16 voids' barriers by a mean of 0.02 eV (1% of their mean size). VASP's r²SCAN, on the same structures, differed from 23 barriers by a mean of 0.005 eV (0.5% of their mean size). The test of a top's order left 13 voids' barriers unchanged, 12 of them in metallic glasses. Three more, in trial cells of nitrides, gave no comparison, as the repeat found a lower start. No larger cell was tried.", "the_host": {"cells": "3 periodic cells with no surface, chosen from four or five for a low energy and no strong Bragg peak, though so small a cell can be partly ordered or demixed. Learned potentials quenched them from the melt (NEP89, under 1 GPa, at about 100 and 500 K/ps). The learned PET-MAD-S 1.6 annealed each briefly and kept whichever of 450 or more local disturbances, swaps of unlike atoms among them, lowered it, and r²SCAN relaxed it to about zero stress. Such a glass can still settle further, and a deposited film can be more porous, less pure or crystalline.", "atoms_in_a_cell": {"B": 80, "Ti": 40}, "in_r²SCAN_without_spin": {"density_g_cm3": 4.17, "one_cell's_rough_bulk_modulus_GPa": 210, "states_at_the_Fermi_level_per_eV_and_atom": 0.28, "mean_Bader_charges_e": {"B": -0.72, "Ti": 1.43}}}, "over_the_voids": {"solution_energy_eV": {"count": 6, "mean": {"r²SCAN": 0.0, "PBEsol": -0.21, "RPBE": 0.05}, "r²SCAN's_range": [-0.75, 0.92], "r²SCAN's_standard_error": 0.27, "methods'_agreement_beyond_0.05_eV": {"on_each_member's_sign": {"agree": 5, "disagree": 0, "too_close_to_tell": 1}, "on_each_pair's_order": {"agree": 15, "disagree": 0}}}, "barrier_eV": {"count": 6, "mean": {"r²SCAN": 1.81, "PBEsol": 1.92, "RPBE": 1.69}, "r²SCAN's_range": [0.9, 3.23], "r²SCAN's_standard_error": 0.36, "methods'_agreement_beyond_0.05_eV": {"on_each_member's_sign": {"agree": 6, "disagree": 0}, "on_each_pair's_order": {"agree": 13, "disagree": 2}}}, "top_over_the_element_eV": {"count": 6, "mean": {"r²SCAN": 1.8, "PBEsol": 1.71, "RPBE": 1.74}, "r²SCAN's_range": [0.64, 3.77], "r²SCAN's_standard_error": 0.46, "methods'_agreement_beyond_0.05_eV": {"on_each_member's_sign": {"agree": 6, "disagree": 0}, "on_each_pair's_order": {"agree": 13, "disagree": 1, "too_close_to_tell": 1}}}}, "voids": [{"cell": 1, "doubts": ["Some of these results are doubtful; see the notes after them."], "solution_energy_eV": {"r²SCAN": -0.57, "PBEsol": -0.81, "RPBE": -0.48}, "barrier_eV": {"r²SCAN": 1.21, "PBEsol": 1.64, "RPBE": 1.07}, "top_over_the_element_eV": {"r²SCAN": 0.64, "PBEsol": 0.83, "RPBE": 0.59}, "end_over_start_eV": {"r²SCAN": 0.38, "PBEsol": 0.75, "RPBE": 0.25}, "log10_of_the_hop's_rate_per_s": {"100 °C": {"r²SCAN": -3.4, "PBEsol": -9.3, "RPBE": -1.6, "spread": 7.7}, "400 °C": {"r²SCAN": 4.1, "PBEsol": 0.8, "RPBE": 5.1, "spread": 4.3}}, "host_settled_by_eV": {"r²SCAN": 2.32}, "in_r²SCAN": {"start's_distance_from_the_void_Å": 0.7, "at_the_start": {"neighbours": {"B": {"count": 8, "shortest_Å": 2.0, "mean_Å": 2.2}, "Ti": {"count": 7, "shortest_Å": 2.77, "mean_Å": 2.99}}, "charge_e": 0.17, "volume_Å³": 10.5, "moment_μB": 0.0, "atoms_near": "B 1.30 1.23 0.88; B -0.25 -1.84 -0.88; B -1.65 -1.29 0.12; B -0.50 2.07 0.37; B -0.95 1.50 -1.35; B -1.45 -0.57 1.69; B 0.81 -0.84 -2.00; B 0.42 0.81 -2.30; Ti -2.64 0.79 0.22; Ti 2.00 -1.94 -0.43; Ti 0.36 0.18 2.79; Ti -1.62 -0.70 -2.23; B 2.78 0.34 0.62; B -1.32 2.14 1.85; Ti -0.29 -2.58 1.77; Ti 0.98 2.83 -1.08; Ti 2.76 0.58 -1.77; B 0.15 -3.42 -0.49; B 2.52 1.24 2.12; B 2.64 2.29 0.61; B -2.57 1.39 -2.04; B -3.24 -1.43 -0.59"}, "host_atoms_displaced_over_1_Å_at_the_start": {"B": 3, "Ti": 1}, "rise_in_the_cell's_pressure_on_insertion_GPa": 0.98, "estimated_change_at_a_relaxed_volume_eV": {"solution_energy": -0.03, "barrier": -0.24}, "at_the_top": {"neighbours": {"B": {"count": 3, "shortest_Å": 2.17, "mean_Å": 2.34}, "Ti": {"count": 5, "shortest_Å": 2.48, "mean_Å": 2.92}}, "charge_e": 0.06, "volume_Å³": 14.5, "moment_μB": 0.0}, "moving_most_across_the_top": "the guest", "at_the_end": {"neighbours": {"B": {"count": 5, "shortest_Å": 2.12, "mean_Å": 2.19}, "Ti": {"count": 5, "shortest_Å": 2.58, "mean_Å": 2.8}}, "charge_e": -0.12, "volume_Å³": 14.3, "moment_μB": 0.0}, "jump_Å": 2.59, "neighbours_left_behind": 12, "other_atoms_that_moved_over_1_Å": ["B 1.8", "B 1.5"], "band": [[0.0, 0.0], [0.1, 0.34], [0.1, 0.65], [0.1, 0.96], [0.2, 0.85], [0.6, 0.76], [1.3, 1.16], [1.9, 0.81], [2.6, 0.41], [2.6, 0.37]], "other_bands'_tops_eV": ["1.16", "1.41 (unfinished)", "1.41 (unfinished)", "1.54 (unfinished)", "4.37 (unfinished)"], "moved_with_spin": false, "rise_in_the_cell's_pressure_from_start_to_top_GPa": 2.57}, "notes_on_the_results": {"doubts": ["The host settled by 2.3 eV around this guest, so its cell is no longer quite the one that other guests met."]}}, {"cell": 1, "took_the_site_of_a_host_atom": "B", "doubts": ["Some of these results are doubtful; see the notes after them."], "solution_energy_eV": {"r²SCAN": -0.34, "PBEsol": -0.65, "RPBE": -0.26}, "barrier_eV": {"r²SCAN": 1.58, "PBEsol": 1.51, "RPBE": 1.47}, "top_over_the_element_eV": {"r²SCAN": 1.24, "PBEsol": 0.86, "RPBE": 1.21}, "end_over_start_eV": {"r²SCAN": -0.14, "PBEsol": 0.39, "RPBE": -0.13}, "log10_of_the_hop's_rate_per_s": {"100 °C": {"r²SCAN": -8.4, "PBEsol": -7.5, "RPBE": -7.0, "spread": 1.4}, "400 °C": {"r²SCAN": 1.3, "PBEsol": 1.8, "RPBE": 2.1, "spread": 0.8}}, "host_settled_by_eV": {"r²SCAN": 2.42}, "in_r²SCAN": {"start's_distance_from_the_void_Å": 1.9, "at_the_start": {"neighbours": {"B": {"count": 6, "shortest_Å": 2.03, "mean_Å": 2.22}, "Ti": {"count": 5, "shortest_Å": 2.53, "mean_Å": 2.62}}, "charge_e": -0.15, "volume_Å³": 11.6, "moment_μB": 0.0}, "host_atoms_displaced_over_1_Å_at_the_start": {"B": 6, "Ti": 1}, "rise_in_the_cell's_pressure_on_insertion_GPa": 0.99, "estimated_change_at_a_relaxed_volume_eV": {"solution_energy": -0.01, "barrier": 0.0}, "at_the_top": {"neighbours": {"B": {"count": 6, "shortest_Å": 2.05, "mean_Å": 2.23}, "Ti": {"count": 5, "shortest_Å": 2.51, "mean_Å": 2.63}}, "charge_e": -0.16, "volume_Å³": 11.5, "moment_μB": 0.0}, "moving_most_across_the_top": "B, 2.2 Å from the guest", "at_the_end": {"neighbours": {"B": {"count": 6, "shortest_Å": 2.05, "mean_Å": 2.13}, "Ti": {"count": 7, "shortest_Å": 2.65, "mean_Å": 2.9}}, "charge_e": -0.09, "volume_Å³": 12.1, "moment_μB": 0.0}, "jump_Å": 2.13, "neighbours_left_behind": 6, "other_atoms_that_moved_over_1_Å": ["B 2.5", "B 1.0"], "band": [[0.0, 0.0], [0.1, 1.58], [0.1, 0.33], [0.1, 1.55], [0.3, 1.34], [0.9, 1.15], [1.3, 0.51], [1.3, 0.3], [1.6, 0.66], [1.9, 0.42], [2.1, 0.04]], "other_bands'_tops_eV": ["2.05", "1.79 (unfinished)", "1.97 (unfinished)", "2.14 (unfinished)", "2.15 (unfinished)", "2.29 (unfinished)"], "moved_with_spin": false, "rise_in_the_cell's_pressure_from_start_to_top_GPa": 0.17}, "notes_on_the_results": {"doubts": ["The motion across the top is chiefly that of other atoms, so the barrier of the hopping atom's own step may differ.", "The host settled by 2.4 eV around this guest, so its cell is no longer quite the one that other guests met."]}}, {"cell": 2, "doubts": ["Some of these results are doubtful; see the notes after them."], "solution_energy_eV": {"r²SCAN": 0.16, "PBEsol": -0.04, "RPBE": 0.26}, "barrier_eV": {"r²SCAN": 0.9, "PBEsol": 0.75, "RPBE": 0.76}, "top_over_the_element_eV": {"r²SCAN": 1.06, "PBEsol": 0.7, "RPBE": 1.01}, "end_over_start_eV": {"r²SCAN": 0.66, "PBEsol": 0.61, "RPBE": 0.62}, "log10_of_the_hop's_rate_per_s": {"100 °C": {"r²SCAN": 0.8, "PBEsol": 2.8, "RPBE": 2.6, "spread": 2.0}, "400 °C": {"r²SCAN": 6.4, "PBEsol": 7.6, "RPBE": 7.5, "spread": 1.2}}, "host_settled_by_eV": {"r²SCAN": 0.52}, "in_r²SCAN": {"start's_distance_from_the_void_Å": 1.2, "at_the_start": {"neighbours": {"B": {"count": 6, "shortest_Å": 2.05, "mean_Å": 2.11}, "Ti": {"count": 6, "shortest_Å": 2.46, "mean_Å": 2.85}}, "charge_e": -0.1, "volume_Å³": 11.7, "moment_μB": 0.0}, "host_atoms_displaced_over_1_Å_at_the_start": {"B": 1}, "estimated_change_at_a_relaxed_volume_eV": {"solution_energy": 0.02, "barrier": 0.0}, "at_the_top": {"neighbours": {"B": {"count": 5, "shortest_Å": 2.0, "mean_Å": 2.32}, "Ti": {"count": 4, "shortest_Å": 2.39, "mean_Å": 2.63}}, "charge_e": -0.06, "volume_Å³": 12.9, "moment_μB": 0.0, "atoms_near": "B 1.66 -0.97 -0.54; B 2.01 -0.17 0.91; Ti -2.25 0.80 0.12; B 0.82 -1.05 -2.02; B 1.37 1.19 1.63; B 0.19 2.31 1.01; Ti 0.51 -2.23 1.29; Ti 2.01 1.70 -0.62; B -1.64 0.48 -2.18; Ti -1.41 -1.79 -1.59; B -1.04 1.98 -1.71; B -1.74 -0.33 2.26; B -0.08 2.86 -0.59; B -0.24 -0.79 2.80; B 3.24 -0.29 -0.30; B -0.58 -0.56 -3.20; B 0.55 2.43 -2.17; Ti -0.26 1.49 3.16"}, "moving_most_across_the_top": "the guest", "at_the_end": {"neighbours": {"B": {"count": 9, "shortest_Å": 1.99, "mean_Å": 2.22}, "Ti": {"count": 4, "shortest_Å": 2.5, "mean_Å": 2.73}}, "charge_e": 0.06, "volume_Å³": 11.0, "moment_μB": 0.0}, "jump_Å": 2.43, "neighbours_left_behind": 8, "other_atoms_that_moved_over_1_Å": [], "band": [[0.0, 0.0], [0.1, 0.13], [0.5, 0.59], [1.0, 0.93], [1.5, 0.76], [2.0, 0.71], [2.4, 0.66]], "other_bands'_tops_eV": ["0.93", "2.53 (unfinished)", "2.53 (unfinished)", "2.69 (unfinished)"], "moved_with_spin": false, "rise_in_the_cell's_pressure_from_start_to_top_GPa": -0.29}, "notes_on_the_results": {"doubts": ["The host settled by 0.5 eV around this guest, so its cell is no longer quite the one that other guests met."]}}, {"cell": 2, "doubts": ["Some of these results are doubtful; see the notes after them."], "solution_energy_eV": {"r²SCAN": -0.75, "PBEsol": -1.07, "RPBE": -0.75}, "barrier_eV": {"r²SCAN": 2.48, "PBEsol": 2.81, "RPBE": 2.4}, "top_over_the_element_eV": {"r²SCAN": 1.74, "PBEsol": 1.74, "RPBE": 1.66}, "end_over_start_eV": {"r²SCAN": 2.03, "PBEsol": 2.63, "RPBE": 2.03}, "log10_of_the_hop's_rate_per_s": {"100 °C": {"r²SCAN": -20.7, "PBEsol": -25.0, "RPBE": -19.6, "spread": 5.4}, "400 °C": {"r²SCAN": -5.4, "PBEsol": -7.9, "RPBE": -4.8, "spread": 3.1}}, "host_settled_by_eV": {"r²SCAN": 0.8}, "in_r²SCAN": {"start's_distance_from_the_void_Å": 3.3, "at_the_start": {"neighbours": {"B": {"count": 5, "shortest_Å": 2.06, "mean_Å": 2.2}, "Ti": {"count": 5, "shortest_Å": 2.65, "mean_Å": 2.76}}, "charge_e": 0.05, "volume_Å³": 11.3, "moment_μB": 0.0}, "host_atoms_displaced_over_1_Å_at_the_start": {"B": 2}, "rise_in_the_cell's_pressure_on_insertion_GPa": 0.65, "estimated_change_at_a_relaxed_volume_eV": {"solution_energy": 0.01, "barrier": -0.05}, "at_the_top": {"neighbours": {"B": {"count": 6, "shortest_Å": 2.01, "mean_Å": 2.32}, "Ti": {"count": 5, "shortest_Å": 2.39, "mean_Å": 2.84}}, "charge_e": null, "moment_μB": 0.0}, "moving_most_across_the_top": "the guest", "at_the_end": {"neighbours": {"B": {"count": 5, "shortest_Å": 1.95, "mean_Å": 2.15}, "Ti": {"count": 5, "shortest_Å": 2.53, "mean_Å": 2.72}}, "charge_e": 0.02, "volume_Å³": 12.2, "moment_μB": 0.0}, "jump_Å": 2.36, "neighbours_left_behind": 6, "other_atoms_that_moved_over_1_Å": ["B 1.7"], "band": [[0.0, 0.0], [0.1, 0.47], [0.1, 1.67], [0.1, 1.79], [0.1, 1.48], [0.3, 1.62], [0.9, 2.22], [1.6, 2.53], [2.2, 2.36], [2.3, 2.17], [2.4, 2.14]], "other_bands'_tops_eV": ["3.33", "0.87 (to no well)", "0.87 (to no well)", "2.89 (unfinished)", "3.19 (unfinished)"], "moved_with_spin": false, "rise_in_the_cell's_pressure_from_start_to_top_GPa": 1.98}, "notes_on_the_results": {"doubts": ["The host settled by 0.8 eV around this guest, so its cell is no longer quite the one that other guests met."]}}, {"cell": 3, "solution_energy_eV": {"r²SCAN": 0.92, "PBEsol": 1.02, "RPBE": 0.96}, "end_over_start_eV": {"PBEsol": 0.28, "RPBE": 0.52}, "log10_of_the_hop's_rate_per_s": {"100 °C": {"r²SCAN": -6.6, "PBEsol": -4.0, "RPBE": -5.7, "spread": 2.6}, "400 °C": {"r²SCAN": 2.3, "PBEsol": 3.8, "RPBE": 2.8, "spread": 1.5}}, "in_r²SCAN": {"start's_distance_from_the_void_Å": 1.5, "at_the_start": {"neighbours": {"B": {"count": 4, "shortest_Å": 1.97, "mean_Å": 2.05}, "Ti": {"count": 7, "shortest_Å": 2.41, "mean_Å": 2.88}}, "charge_e": -0.23, "volume_Å³": 12.5, "moment_μB": 0.0, "atoms_near": "B -1.61 1.07 -0.36; B 1.57 -1.17 -0.36; B -0.24 1.47 -1.43; B -0.63 -1.28 1.62; Ti 1.47 0.27 1.88; Ti -1.47 -0.87 -1.95; Ti -2.51 -0.10 1.43; B 0.82 -2.13 -1.79; Ti 0.07 -2.92 0.23; Ti 1.94 2.20 -0.70; Ti 1.67 -0.19 -2.52; B -2.01 -2.17 0.81; B 2.23 -1.80 1.21; B -2.98 0.35 -0.92; B 0.75 -2.01 2.34; Ti -1.00 2.94 1.02; B -0.17 3.12 -1.07; B -0.31 1.22 -3.11; B 0.87 2.53 2.19; B -0.50 1.98 2.95"}, "host_atoms_displaced_over_1_Å_at_the_start": {"Ti": 1}, "rise_in_the_cell's_pressure_on_insertion_GPa": 2.8, "estimated_change_at_a_relaxed_volume_eV": {"solution_energy": -0.13, "barrier": 0.01}, "at_the_top": {"neighbours": {"B": {"count": 4, "shortest_Å": 1.98, "mean_Å": 2.05}, "Ti": {"count": 5, "shortest_Å": 2.29, "mean_Å": 2.68}}, "charge_e": -0.2, "volume_Å³": 11.6, "moment_μB": 0.0, "atoms_near": "B 0.06 -1.30 1.49; B 0.06 -2.00 -0.38; B -0.91 1.83 -0.28; B 0.67 2.00 0.33; Ti 1.59 0.55 -1.56; Ti -0.49 1.07 2.11; Ti -2.29 -0.96 -0.22; B -2.36 1.32 0.29; B 1.21 -0.46 2.47; Ti 2.18 -1.81 0.61; B 1.36 -2.02 -1.71; B -1.20 -0.67 -2.79; B 0.02 -2.97 1.14; B -2.77 0.39 1.67; B 2.00 2.54 -0.54; Ti 2.68 1.26 1.43; B -1.30 -3.02 0.07; B -0.66 3.16 0.84; Ti -2.09 1.54 -2.17; B 0.33 -1.46 -3.23; B 3.56 -0.13 -0.14"}, "moving_most_across_the_top": "the guest", "at_the_end": {"neighbours": {"B": {"count": 5, "shortest_Å": 1.9, "mean_Å": 2.08}, "Ti": {"count": 5, "shortest_Å": 2.33, "mean_Å": 2.61}}, "charge_e": -0.37, "volume_Å³": 11.8, "moment_μB": 0.0, "cell's_moment_μB": 0.4}, "jump_Å": 3.54, "neighbours_left_behind": 10, "other_atoms_that_moved_over_1_Å": ["Ti 1.3", "Ti 1.2"], "band": [[0.0, 0.0], [0.2, 0.09], [0.6, 0.26], [1.1, 0.97], [1.7, 0.86], [2.1, 0.86], [2.5], [2.9, 0.98], [3.2, 1.0], [3.5, 0.87], [3.5, 0.47]], "other_bands'_tops_eV": ["1.66 (unfinished)", "1.74 (unfinished)", "1.75 (unfinished)", "2.37 (unfinished)"], "moved_with_spin": false, "rise_in_the_cell's_pressure_from_start_to_top_GPa": -0.07}}, {"cell": 3, "took_the_site_of_a_host_atom": "B", "solution_energy_eV": {"r²SCAN": 0.54, "PBEsol": 0.3, "RPBE": 0.55}, "barrier_eV": {"r²SCAN": 3.23, "PBEsol": 3.54, "RPBE": 3.07}, "top_over_the_element_eV": {"r²SCAN": 3.77, "PBEsol": 3.85, "RPBE": 3.62}, "end_over_start_eV": {"r²SCAN": 2.02, "PBEsol": 2.37, "RPBE": 1.99}, "log10_of_the_hop's_rate_per_s": {"100 °C": {"r²SCAN": -30.8, "PBEsol": -34.9, "RPBE": -28.6, "spread": 6.3}, "400 °C": {"r²SCAN": -11.0, "PBEsol": -13.4, "RPBE": -9.9, "spread": 3.5}}, "in_r²SCAN": {"start's_distance_from_the_void_Å": 0.9, "at_the_start": {"neighbours": {"B": {"count": 7, "shortest_Å": 1.99, "mean_Å": 2.2}, "Ti": {"count": 6, "shortest_Å": 2.66, "mean_Å": 2.83}}, "charge_e": 0.0, "volume_Å³": 10.7, "moment_μB": 0.0, "atoms_near": "B 1.74 0.72 0.64; B -0.37 -1.81 0.93; B -1.36 1.57 0.26; B 1.94 -0.99 -0.29; B -0.44 1.75 -1.26; B -0.50 0.32 -2.29; B 0.83 0.95 2.17; Ti -2.42 -1.09 -0.17; Ti 1.79 0.94 -1.80; Ti 0.40 -1.76 -2.06; B 1.12 -2.53 0.16; B -0.68 1.91 1.99; Ti 1.49 -1.26 2.10; Ti 0.56 2.76 0.55; B -1.68 -0.91 -2.35; Ti -0.99 -0.02 2.99; B -2.96 1.16 0.09; B 3.20 -0.02 0.33; B -1.83 -2.07 1.81; B 2.69 2.11 0.07; B -0.49 -2.19 2.75"}, "host_atoms_displaced_over_1_Å_at_the_start": {"B": 1}, "rise_in_the_cell's_pressure_on_insertion_GPa": 1.58, "estimated_change_at_a_relaxed_volume_eV": {"solution_energy": -0.04, "barrier": -0.22}, "at_the_top": {"neighbours": {"B": {"count": 4, "shortest_Å": 1.89, "mean_Å": 2.1}, "Ti": {"count": 5, "shortest_Å": 2.41, "mean_Å": 2.78}}, "charge_e": -0.12, "volume_Å³": 12.2, "moment_μB": 0.0, "atoms_near": "B -0.65 -1.76 0.21; B 0.59 1.47 1.10; B 2.00 0.71 0.72; B -1.60 -1.02 1.39; Ti 0.73 1.70 -1.54; Ti -0.88 -1.19 -2.01; Ti 0.36 -0.62 2.48; B -1.56 0.96 -1.90; B 0.28 -2.53 1.23; B -1.51 2.40 -0.90; B -0.30 1.59 2.54; B 0.77 -0.19 -3.05; B 1.66 2.66 0.44; Ti 2.53 -1.61 1.04; Ti 2.56 -0.61 -1.88; B -2.44 2.23 0.58; B -2.84 -0.12 -1.84; B -0.53 0.76 -3.33; Ti 0.81 -3.28 -0.88; Ti -0.55 3.41 0.90"}, "moving_most_across_the_top": "the guest", "at_the_end": {"neighbours": {"B": {"count": 4, "shortest_Å": 1.94, "mean_Å": 2.03}, "Ti": {"count": 6, "shortest_Å": 2.54, "mean_Å": 2.64}}, "charge_e": -0.53, "volume_Å³": 12.9, "moment_μB": 0.0}, "jump_Å": 2.33, "neighbours_left_behind": 8, "other_atoms_that_moved_over_1_Å": ["B 2.2"], "band": [[0.0, 0.0], [0.1, 0.37], [0.1, 0.74], [0.1, 1.35], [0.1, 1.48], [0.2, 1.32], [0.5, 1.89], [1.3, 3.2], [1.9, 2.66], [2.2, 2.21], [2.3, 1.95]], "other_bands'_tops_eV": ["3.64", "3.41 (unfinished)", "3.80 (unfinished)", "4.19 (unfinished)", "4.19 (unfinished)"], "moved_with_spin": false, "rise_in_the_cell's_pressure_from_start_to_top_GPa": 2.37}}], "run_times": ["a search for paths on the learned potential PET-MAD-S 1.6 (121 atoms): 2,554 s on 16 vCPUs (Intel Xeon).", "r²SCAN relaxations and elastic bands in our DFT code, for a guest in a void, 18 runs (121 atoms): 23 to 90 s each on one H200.", "searches for saddles and their ends with the learned potential PET-MAD, and not DFT, 9 runs (121 atoms): 1,813 to 5,658 s each on 16 vCPUs (AMD EPYC, Intel Xeon).", "a search for paths on the learned potential PET-MAD-S 1.6, 3 runs (121 atoms): 801 to 1,751 s each on 4 vCPUs (Intel Xeon).", "searches for lower electronic states, and single points in r²SCAN, PBEsol and RPBE, in our DFT code, 12 runs (120 to 121 atoms): 20 to 77 s each on one H200.", "r²SCAN relaxation of an element's crystal in our DFT code (1 atoms): 9 s on 8 vCPUs (AMD EPYC).", "PBEsol relaxation of an element's crystal in our DFT code (1 atoms): 7 s on 8 vCPUs (AMD EPYC).", "RPBE relaxation of an element's crystal in our DFT code (1 atoms): 8 s on 8 vCPUs (AMD EPYC).", "searches for lower electronic states, and single points in r²SCAN, PBEsol and RPBE, in our DFT code (120 atoms): 32 s on one H100."]}